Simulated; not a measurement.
{"formula": "PbSnBr4", "space_group": "C2/m", "property": "refractive index and optical absorption", "method": {"name": "r²SCAN+rVV10 by independent particles, moved to HSE06's gap, without excitons, local fields, phonons or spin–orbit coupling", "program": "dft", "known_error": "In our tests on 54 crystals with direct gaps over 1.2 eV, it missed the refractive index measured below the gap by 3% on average, while Abbe numbers were about a quarter too high, and absorption near the edge was often only half the measured."}, "notes": ["Local fields would lower the index and the absorption most for light polarised perpendicular to its layers. In our tests on four layered semiconductors, that index less the one within the layers was 0.2 to 0.6 too high, so a large birefringence may be half the real one, and a small one many times too small or of the wrong sign. If p, d or f levels of Pb form a band edge, spin–orbit coupling mixes them, which can brighten a weak or forbidden transition, though not one that parity forbids, and can shrink the spread between polarisations.", "The onsets share the error of HSE06's gap. In our tests on ten halides of Tl or Pb, HSE06 without spin–orbit coupling missed the measured gap by 0.3 eV on average, either way.", "In our tests on five halides of Tl or Pb, HSE06's gap with the coupling was 0.4 to 1.0 eV narrower than the measured one.", "Coordinates of k are in the reciprocal axes of the conventional cell.", "The remaining notes are on the crystal's structure and ground state.", "Without spin–orbit coupling, the gap in r²SCAN+rVV10 of a halide of Tl or Pb is typically about 10% too narrow.", "With spin–orbit coupling a gap in r²SCAN+rVV10 is usually too narrow, so it needn't be nearer the real one than the gap without."], "caution": "Some of these results are doubtful; see the notes after them.", "values": {"refractive_index_at_long_wavelengths": 2.26, "electronic_permittivity": 5.09, "refractive_index_at_589_nm": 2.39, "refractive_index_at_589_nm_by_polarisation": {"perpendicular to the bc plane": 2.33, "along c": 2.42, "along b": 2.42}, "birefringence_at_long_wavelengths": 0.08, "birefringence_at_589_nm": 0.089, "abbe_number": 12, "onset_of_direct_absorption_at_1_per_μm_eV": 3.14, "onset_above_band_gap_eV": 0.44, "onset_of_direct_absorption_at_10_per_μm_eV": 3.89, "direct_absorption_at_589_nm_per_μm": 0, "efficiency_of_an_ideal_solar_cell_0.5_μm_thick_by_direct_absorption_percent": 3.6}, "structure": {"cell": {"a": 14.687, "b": 4.35, "c": 7.53, "beta": 120.81}, "sites": [["Pb", "2a", 0, 0, 0], ["Sn", "2d", 0, 0.5, 0.5], ["Br", "4i", 0.1324, 0, 0.4701], ["Br", "4i", 0.3669, 0, 0.0381]], "relaxed_in": "r²SCAN+rVV10", "starting_structure": "a calculated one from the Alexandria database"}, "ground_state": {"method": "r²SCAN+rVV10", "program": "dft", "energy_above_hull_meV_per_atom": 48, "magnetic_order": "none"}, "notes_on_the_results": {"notes": ["Every transition is moved up by 0.49 eV, which makes the least direct gap 2.87 eV, as in HSE06. The band gap in HSE06 is 2.70 eV, and without phonons nothing is absorbed between the two.", "The transition across r²SCAN+rVV10's least direct gap, at the zone-boundary point k = (1, 0, 0), is weak: its Kane energy 2|p|²/m is 0.70 eV, as a mean over polarisations. The first transition at that point whose mean Kane energy is 1 eV or more lies 1.56 eV higher.", "Some polarisation reaches 1 per μm at 2.91 eV, and at 3.43 eV all of them do, a spread of 0.52 eV. The first polarisation lies perpendicular to the bc plane and the last along b, 90° apart.", "Up to 10 eV, the mean ε₂, smoothed by 0.1 eV, has a peak of 12 at 5.8 eV.", "Sunlight (AM1.5G) offers 4.0 mA/cm² above the band gap of 2.70 eV, of which a film 500 nm thick on a mirror, with no reflection at its front, absorbs 1.6 by direct transitions. With only the radiative loss of a perfect absorber with that gap, a film's efficiency would be 3.6%.", "Spin–orbit coupling, which is left out, narrows the least direct gap by 0.30 eV, and may move the onsets by as much. The Abbe number would be lower, with the edge so near to blue light. A solar cell's efficiency could be far from this one."]}, "run_times": {"this_property": ["HSE06 single point with band energies (6 atoms, 48 k-points, bands at 3 k-points): 6 s on 16 vCPUs (AMD EPYC).", "r²SCAN+rVV10 single point with independent-particle optics (6 atoms, 96 k-points, 48-point k-mesh for the optics, 64 bands, k·p interpolation between the k-points): 40 s on 4 vCPUs (Intel Xeon).", "r²SCAN+rVV10 single point with independent-particle optics (6 atoms, 96 k-points, 1 k-point for the optics, 13 empty bands): 25 s on 4 vCPUs (Intel Xeon).", "Together these used 5.9 vCPU-minutes."]}}